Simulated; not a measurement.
{"material": "amorphous SiO₂/largely crystalline HfO₂ with an oxide layer of 75% Nb and 25% Ga", "family": "dipole layers between amorphous silica and largely crystalline hafnia", "design": {"dopant": "Ga", "codopant": "Nb", "share": 75}, "added_cations_1e14_per_cm2": {"Ga": 1.81, "Nb": 5.44}, "method": "Learned potentials made this structure. NEP89 quenched the two films, and PET-MAD relaxed them, and then, with every mass set to 25 u, melted the middle of the stack at 5000 K, held it at 3200 K for 4.5 ps, cooled it to 1400 K in 9 ps and then to 100 K, and relaxed it. r²SCAN at 500 eV (PAW, Γ point, dipole correction) then relaxed it for up to 12 steps, towards 0.12 eV/Å. Atoms tagged 0 stayed where the potentials put them, and those tagged 2 moved as one body. The undoped stacks' and crystalline oxides' values were calculated beforehand in the DFT code, with the same PAW files. A threshold shift is the vacuum step of a blank, which is the same stack with a layer of HfO₂, less this stack's.", "check_against_measurements": "This method missed its check: for six elements, differences between mean shifts were 0.32 V off, where 0.25 was allowed and predicting no change gives 0.44. That supports a large change's direction, and not its size. The other quantities are unchecked. No measured shift was compared for Ga. No measured shift was compared for Nb.", "limits": "There is no silicon channel, gate metal or fixed charge, and the layer was put at the interface by hand. The potentials have no explicit long-range electrostatics. PET-MAD's energies favour large dipoles more than r²SCAN's do, so it probably exaggerates differences between layers. The slab's free faces can set its gap. The melt's height is fixed by an assumed volume for each oxide, which the added thickness mostly repeats.", "note": "This is one small glass. Its step scatters from glass to glass by 0.6 to 1.2 V, depending on the layer, so only the mean of many is a prediction. A state's shares are as the DFT code divides it among the atoms, and another division would give other shares.", "zero_of_the_shifts": "The blank only adds HfO₂ to HfO₂, which should shift nothing, yet its vacuum step lies 0.26 ± 0.05 V from that of the stack with no layer, for an unknown cause. So the zero of these shifts is unsure by about that much, and those from the blank were mostly more negative than the measured ones. This layer's mean shift is negative from the blank and positive from the stack with no layer, so the calculation doesn't show which way it moves a threshold.", "threshold_shift_of_all_cells_V": {"mean": -0.053, "standard_error": 0.064, "cells": 125, "mean_from_the_stack_with_no_layer": 0.201}, "r2SCAN": {"vacuum_step_hafnia_less_silica_eV": -0.376, "slab_gap_eV": 2.668, "highest_filled_state_shares": {"O": 0.96, "Si": 0.0, "Hf": 0.04, "Ga": 0.0, "Nb": 0.0}, "lowest_empty_state_shares": {"O": 0.34, "Si": 0.01, "Hf": 0.02, "Ga": 0.0, "Nb": 0.64}, "threshold_shift_V": -0.6, "largest_force_left_eV_per_angstrom": 0.099, "dopants": {"Ga": {"effective_coordination_number": 3.93, "oxygen_bond_angstrom": 1.873, "share_of_its_oxygens_on_Si": 0.14, "share_of_its_oxygens_on_Hf": 0.57}, "Nb": {"effective_coordination_number": 4.9, "oxygen_bond_angstrom": 1.94, "share_of_its_oxygens_on_Si": 0.21, "share_of_its_oxygens_on_Hf": 0.58}}, "Si_O_Si_bridges": 44, "oxygens_on_one_Si": 8, "O_O_bonds": 0}, "structure_from_the_learned_potentials": {"cell_angstrom": [10.5, 10.5, 30.0], "elements": "O O O O O O Si O Si Si Si O O O O O Si Si Si O O O O O O Si Si Si O O O Si O O O O Si O O O O Si O O O O Si Si O O Si Si O O Si O O O O O Si Si Si Si O O O Si O O O Si O O Hf O O Hf O Hf O O O Hf O Hf O O O O Hf O Hf Hf Hf Hf O O O O O O Hf O O O Hf O Hf O O O O Hf O O Hf Hf O O O Hf O O Hf O Hf O O O Hf Hf O O O Hf Hf O O O O Hf O O O O O Ga O O O Nb O O O O Nb O O Nb Ga O O Nb Nb O O O Nb O", "tags": "10111001101101000101001001100010000101111001000010001111001111100101010121112212222122111221211121121122211112112222121221122112211122122111222111111111111111111111111111", "positions_angstrom": [[7.955, 2.471, 10.263], [5.072, 6.774, 6.678], [5.63, 5.936, 10.076], [8.515, 4.156, 12.087], [2.041, 8.334, 11.739], [7.881, 7.636, 6.341], [1.552, 8.604, 6.684], [5.981, 8.626, 10.81], [4.27, 5.088, 9.97], [4.148, 9.952, 6.516], [8.938, 10.37, 13.058], [3.322, 5.918, 10.974], [2.979, 3.093, 6.585], [4.234, 2.1, 12.838], [3.766, 5.393, 8.408], [9.77, 1.144, 8.773], [4.413, 2.364, 6.817], [6.717, 10.068, 11.042], [8.202, 1.289, 9.177], [4.536, 3.538, 10.561], [1.189, 4.68, 8.167], [5.832, 3.13, 6.509], [2.036, 0.334, 12.608], [2.469, 7.542, 7.548], [9.342, 5.638, 5.62], [2.011, 6.762, 11.351], [8.517, 9.987, 16.254], [9.357, 4.074, 6.067], [6.7, 7.83, 8.533], [0.802, 9.751, 7.547], [1.054, 6.644, 10.05], [0.252, 5.694, 9.028], [4.373, 0.968, 5.969], [9.897, 6.681, 8.028], [2.63, 5.498, 6.085], [7.872, 6.643, 10.602], [3.447, 0.871, 8.97], [9.692, 8.903, 16.654], [0.745, 10.032, 10.247], [6.985, 2.714, 13.118], [9.56, 6.424, 12.312], [7.42, 2.819, 6.789], [1.883, 1.278, 8.787], [1.546, 5.986, 12.7], [0.444, 3.66, 5.979], [4.423, 2.023, 8.405], [1.805, 4.212, 6.71], [0.62, 0.262, 8.786], [9.083, 1.452, 12.505], [3.784, 10.035, 8.109], [9.432, 7.019, 6.488], [6.34, 7.835, 6.955], [5.984, 1.035, 11.246], [9.741, 4.879, 10.0], [6.505, 7.277, 10.022], [10.264, 4.721, 14.172], [8.34, 2.939, 5.381], [7.462, 1.465, 7.722], [10.47, 7.358, 14.477], [3.658, 0.91, 10.546], [4.596, 2.004, 11.295], [8.873, 5.54, 11.179], [0.15, 6.151, 13.453], [3.541, 6.37, 7.133], [8.438, 3.956, 7.465], [7.697, 10.375, 9.779], [2.795, 9.296, 5.811], [8.025, 2.536, 11.873], [5.598, 9.187, 6.391], [10.268, 9.576, 12.618], [0.24, 7.899, 5.944], [1.192, 9.745, 11.792], [7.793, 3.158, 22.601], [6.42, 4.408, 17.569], [4.8, 10.214, 16.862], [8.804, 6.832, 18.93], [7.792, 10.159, 22.602], [3.954, 1.404, 23.098], [3.106, 0.503, 17.765], [1.288, 6.653, 24.194], [7.836, 1.406, 24.558], [10.32, 6.655, 22.8], [10.32, 3.155, 22.802], [10.408, 10.351, 20.596], [2.583, 4.904, 24.57], [1.289, 3.153, 24.194], [1.407, 7.743, 17.26], [3.505, 3.196, 18.72], [9.161, 1.445, 20.997], [7.836, 4.905, 24.557], [6.543, 3.152, 24.188], [5.136, 10.161, 18.929], [9.206, 4.904, 23.086], [2.512, 2.916, 20.484], [7.584, 2.556, 17.275], [7.142, 10.081, 19.017], [0.142, 1.403, 24.614], [3.619, 8.453, 20.863], [0.776, 6.611, 19.76], [5.396, 1.402, 24.619], [5.716, 1.562, 16.656], [8.67, 0.967, 16.839], [1.289, 10.152, 24.194], [0.142, 4.905, 24.616], [2.542, 6.657, 22.612], [5.971, 6.233, 19.643], [10.014, 5.007, 19.33], [4.016, 8.423, 17.266], [7.808, 2.965, 20.464], [10.319, 10.153, 22.803], [6.886, 8.756, 20.39], [1.491, 1.141, 20.187], [5.067, 10.153, 22.806], [6.543, 6.652, 24.187], [2.583, 1.407, 24.571], [5.396, 8.402, 24.619], [5.125, 2.181, 14.653], [9.206, 1.404, 23.086], [1.343, 9.19, 19.629], [2.541, 3.158, 22.611], [7.794, 6.657, 22.601], [7.624, 7.002, 20.517], [8.755, 3.484, 18.73], [2.584, 8.406, 24.568], [3.955, 8.403, 23.097], [9.508, 8.427, 21.03], [10.357, 8.131, 18.625], [5.396, 4.903, 24.619], [7.835, 8.405, 24.556], [3.383, 6.322, 18.691], [3.235, 10.284, 19.863], [2.621, 6.754, 20.462], [0.142, 8.402, 24.616], [5.067, 3.153, 22.806], [2.64, 7.844, 15.062], [6.543, 10.152, 24.188], [9.207, 8.403, 23.086], [6.847, 3.217, 15.402], [3.876, 1.348, 20.967], [9.266, 9.887, 19.007], [5.067, 6.652, 22.805], [3.954, 4.903, 23.098], [2.541, 10.159, 22.612], [3.609, 4.919, 20.856], [3.151, 2.217, 15.36], [7.155, 1.562, 19.111], [9.162, 3.383, 15.847], [2.708, 0.624, 14.275], [4.761, 4.203, 14.536], [1.345, 10.325, 15.256], [4.207, 4.994, 17.026], [8.258, 3.995, 14.29], [7.604, 9.805, 12.356], [5.953, 3.657, 20.114], [5.055, 6.819, 15.597], [8.62, 10.174, 14.63], [1.024, 8.533, 15.545], [4.442, 0.104, 14.833], [1.144, 2.925, 17.099], [5.712, 5.104, 15.785], [2.849, 2.251, 17.224], [2.01, 5.402, 15.792], [10.297, 5.443, 17.351], [4.966, 4.804, 19.013], [3.34, 6.809, 16.696], [7.055, 9.516, 16.964], [8.698, 4.917, 20.913], [0.89, 3.94, 20.154], [0.552, 4.357, 16.128], [7.492, 5.567, 14.683]]}, "structure_after_r2SCAN": {"cell_angstrom": [10.5, 10.5, 30.0], "elements": "O O O O O O Si O Si Si Si O O O O O Si Si Si O O O O O O Si Si Si O O O Si O O O O Si O O O O Si O O O O Si Si O O Si Si O O Si O O O O O Si Si Si Si O O O Si O O O Si O O Hf O O Hf O Hf O O O Hf O Hf O O O O Hf O Hf Hf Hf Hf O O O O O O Hf O O O Hf O Hf O O O O Hf O O Hf Hf O O O Hf O O Hf O Hf O O O Hf Hf O O O Hf Hf O O O O Hf O O O O O Ga O O O Nb O O O O Nb O O Nb Ga O O Nb Nb O O O Nb O", "tags": "10111001101101000101001001100010000101111001000010001111001111100101010121112212222122111221211121121122211112112222121221122112211122122111222111111111111111111111111111", "positions_angstrom": [[7.952, 2.485, 10.261], [5.072, 6.774, 6.678], [5.628, 5.957, 10.078], [8.524, 4.245, 12.071], [2.014, 8.392, 11.713], [7.881, 7.636, 6.341], [1.552, 8.604, 6.684], [5.969, 8.656, 10.81], [4.261, 5.12, 9.983], [4.148, 9.952, 6.516], [8.915, 10.465, 13.068], [3.322, 5.973, 10.976], [2.979, 3.093, 6.585], [4.194, 2.19, 12.827], [3.766, 5.393, 8.408], [9.77, 1.144, 8.773], [4.413, 2.364, 6.817], [6.699, 10.102, 11.054], [8.202, 1.289, 9.177], [4.519, 3.565, 10.543], [1.189, 4.68, 8.167], [5.832, 3.13, 6.509], [2.033, 0.389, 12.609], [2.469, 7.542, 7.548], [9.342, 5.638, 5.62], [2.004, 6.814, 11.352], [8.437, 10.276, 16.272], [9.357, 4.074, 6.067], [6.7, 7.83, 8.533], [0.802, 9.751, 7.547], [1.064, 6.647, 10.037], [0.252, 5.694, 9.028], [4.373, 0.968, 5.969], [9.897, 6.681, 8.028], [2.63, 5.498, 6.085], [7.87, 6.682, 10.585], [3.447, 0.871, 8.97], [9.609, 9.198, 16.689], [0.726, 10.057, 10.251], [6.962, 2.829, 13.092], [9.596, 6.543, 12.252], [7.42, 2.819, 6.789], [1.883, 1.278, 8.787], [1.542, 6.082, 12.724], [0.444, 3.66, 5.979], [4.423, 2.023, 8.405], [1.805, 4.212, 6.71], [0.62, 0.262, 8.786], [9.073, 1.528, 12.491], [3.784, 10.035, 8.109], [9.432, 7.019, 6.488], [6.34, 7.835, 6.955], [5.956, 1.062, 11.256], [9.732, 4.899, 9.992], [6.494, 7.304, 10.033], [10.196, 4.902, 14.177], [8.34, 2.939, 5.381], [7.462, 1.465, 7.722], [10.421, 7.524, 14.468], [3.647, 0.931, 10.544], [4.574, 2.035, 11.298], [8.898, 5.613, 11.169], [0.136, 6.311, 13.456], [3.541, 6.37, 7.133], [8.438, 3.956, 7.465], [7.67, 10.391, 9.779], [2.795, 9.296, 5.811], [8.028, 2.625, 11.876], [5.598, 9.187, 6.391], [10.25, 9.667, 12.639], [0.24, 7.899, 5.944], [1.176, 9.805, 11.804], [7.723, 3.564, 22.613], [6.347, 4.729, 17.501], [4.718, 10.526, 16.927], [8.753, 7.208, 18.95], [7.723, 10.565, 22.614], [3.885, 1.81, 23.11], [3.008, 0.794, 17.799], [1.219, 7.059, 24.205], [7.767, 1.812, 24.57], [10.251, 7.061, 22.811], [10.25, 3.561, 22.813], [10.33, 10.753, 20.612], [2.514, 5.31, 24.581], [1.22, 3.559, 24.206], [1.356, 8.082, 17.267], [3.423, 3.524, 18.7], [9.089, 1.842, 21.002], [7.766, 5.312, 24.568], [6.474, 3.559, 24.2], [5.057, 10.493, 18.967], [9.137, 5.31, 23.098], [2.459, 3.303, 20.492], [7.514, 2.883, 17.293], [7.074, 10.422, 19.049], [0.073, 1.81, 24.626], [3.545, 8.826, 20.874], [0.716, 6.987, 19.772], [5.327, 1.809, 24.631], [5.63, 1.855, 16.677], [8.575, 1.292, 16.769], [1.22, 10.559, 24.206], [0.073, 5.311, 24.627], [2.473, 7.063, 22.624], [5.933, 6.576, 19.595], [9.944, 5.375, 19.345], [4.051, 8.671, 17.217], [7.722, 3.341, 20.476], [10.249, 10.559, 22.814], [6.818, 9.104, 20.423], [1.433, 1.535, 20.226], [4.998, 10.56, 22.818], [6.474, 7.058, 24.199], [2.514, 1.813, 24.582], [5.326, 8.808, 24.631], [5.042, 2.389, 14.669], [9.137, 1.81, 23.098], [1.273, 9.58, 19.65], [2.472, 3.564, 22.623], [7.724, 7.063, 22.613], [7.57, 7.361, 20.528], [8.658, 3.866, 18.747], [2.514, 8.812, 24.58], [3.886, 8.809, 23.108], [9.449, 8.817, 21.03], [10.306, 8.51, 18.661], [5.327, 5.309, 24.631], [7.766, 8.811, 24.568], [3.314, 6.664, 18.69], [3.158, 10.664, 19.925], [2.56, 7.121, 20.469], [0.072, 8.808, 24.628], [4.998, 3.559, 22.818], [2.54, 8.17, 15.045], [6.474, 10.558, 24.2], [9.137, 8.809, 23.098], [6.768, 3.453, 15.37], [3.825, 1.742, 20.979], [9.195, 10.276, 19.016], [4.998, 7.059, 22.816], [3.885, 5.309, 23.11], [2.472, 10.566, 22.624], [3.567, 5.305, 20.852], [3.059, 2.42, 15.36], [7.102, 1.906, 19.128], [9.039, 3.763, 15.923], [2.638, 0.793, 14.29], [4.632, 4.389, 14.546], [1.204, 10.593, 15.238], [4.128, 5.32, 17.013], [8.176, 4.207, 14.276], [7.604, 9.857, 12.354], [5.864, 4.004, 20.087], [4.913, 7.04, 15.46], [8.549, 10.347, 14.633], [0.909, 8.794, 15.54], [4.365, 0.324, 14.881], [1.052, 3.219, 17.111], [5.614, 5.36, 15.723], [2.749, 2.538, 17.232], [1.914, 5.71, 15.785], [10.246, 5.783, 17.371], [4.895, 5.17, 18.995], [3.267, 7.11, 16.674], [6.99, 9.824, 17.007], [8.625, 5.303, 20.928], [0.844, 4.334, 20.16], [0.461, 4.659, 16.157], [7.367, 5.775, 14.51]]}, "run_times": ["melt and quench of 2 cells with the learned potential PET-MAD, 64 runs (170 atoms): 2,083 to 6,668 s each on 4 vCPUs (AMD EPYC, Intel Xeon).", "r²SCAN relaxation, 128 runs (170 atoms): 102 to 1,479 s each on 16 vCPUs (AMD EPYC, Intel Xeon).", "HSE06 single point, 4 runs (170 atoms): 487 to 857 s each on 16 vCPUs (AMD EPYC, Intel Xeon)."]}